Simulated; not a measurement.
{"formula": "Ge3P4", "space_group": "P-43m", "property": "elastic stiffness", "method": {"name": "r²SCAN, from the stresses under strains of about 1% with the atoms relaxed, at 0 K", "program": "dft", "known_error": "In our tests of r²SCAN on semiconductors and insulators without moments, the bulk modulus was typically 6% from the measured one (167 crystals), and the shear modulus 4%, mostly too high (57). The strained cells have tetrahedra with Blöchl's correction."}, "notes": ["The constants are the independent ones, in Voigt's notation.", "The first three moduli are a polycrystal's, as Hill's means of Reuss's and Voigt's bounds, and they give the sound speeds and the Debye temperature. The hydrostatic bulk modulus is a single crystal's, in the limit of zero pressure. The minimum conductivity is Cahill's estimate of what vibrations alone would carry in the same solid fully disordered, at high temperature, and isn't the crystal's.", "An elastically stable crystal can still have unstable vibrations."], "caution": "The crystal's structure or ground state is in some doubt; see the notes after the results.", "values": {"bulk_modulus_GPa": 63.9, "shear_modulus_GPa": 48.4, "young_modulus_GPa": 116, "poisson_ratio": 0.2, "elastically_stable": true, "elastic_constants_GPa": {"C11": 112, "C12": 39.7, "C44": 58.6}, "density_g_per_cm3": 3.98, "hydrostatic_bulk_modulus_GPa": 63.9, "bulk_modulus_bounds_GPa": [63.9, 63.9], "shear_modulus_bounds_GPa": [47.1, 49.7], "universal_anisotropy_index": 0.27, "bulk_over_shear_modulus": 1.32, "young_moduli_along_x_y_z_GPa": [91.8, 91.8, 91.8], "linear_compressibilities_along_x_y_z_per_TPa": [5.21, 5.21, 5.21], "longitudinal_sound_speed_km_per_s": 5.69, "transverse_sound_speed_km_per_s": 3.49, "mean_sound_speed_km_per_s": 3.85, "debye_temperature_K": 420, "minimum_lattice_thermal_conductivity_W_per_m_K": 0.94}, "structure": {"cell": {"a": 5.226}, "sites": [["Ge", "3c", 0, 0.5, 0.5], ["P", "4e", 0.2228, 0.2228, 0.2228]], "relaxed_in": "r²SCAN", "starting_structure": "a calculated one from the Alexandria database"}, "ground_state": {"method": "r²SCAN", "program": "dft", "energy_above_hull_meV_per_atom": 45, "magnetic_order": "none"}, "notes_on_the_results": {"notes": ["The remaining notes are on the crystal's structure and ground state.", "In r²SCAN, a gap as narrow as this crystal's is often half the real one, or less."]}, "run_times": {"this_property": ["r²SCAN relaxation in a fixed cell for the elastic constants, 2 runs (7 atoms, 13×13×13 k-mesh, 4 steps): 17 to 18 s each on 16 vCPUs (AMD EPYC)."]}}